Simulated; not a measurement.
{"formula": "Li2PbTcCl8", "space_group": "P-1", "property": "refractive index and optical absorption", "method": {"name": "r²SCAN+rVV10 by independent particles, moved to HSE06's gap, without excitons, local fields, phonons or spin–orbit coupling", "program": "dft", "known_error": "We have no test on magnets, and in our tests on 54 other crystals with direct gaps over 1.2 eV, it missed the refractive index measured below the gap by 3% on average."}, "notes": ["In a magnet one shift for all transitions is crude, and those within an ion's own shell, which colour many such crystals, are missing. With Pb, spin–orbit coupling could lower the edge by anything from almost nothing to about 1.2 eV, and no value from this spectrum is corrected for that. If p, d or f levels of Pb form a band edge, spin–orbit coupling mixes them, which can brighten a weak or forbidden transition, though not one that parity forbids, and can shrink the spread between polarisations.", "Spin–orbit coupling, which is left out, may change the gap and this spectrum.", "The onsets share the error of HSE06's gap. In our one test on a magnet of a 4d or 5d metal HSE06's gap was about 2 eV wider than the measured one, and in 44 magnetic insulators of 3d metals it missed by 0.7 eV on average.", "The remaining notes are on the crystal's structure and ground state.", "Without a U, the gap in r²SCAN+rVV10 of a compound with moments on an open d shell can be several times too narrow.", "r²SCAN+rVV10 can choose the wrong magnetic order, or give one to a crystal that really has none."], "structure": {"cell": {"a": 6.202, "b": 6.342, "c": 8.082, "alpha": 68.14, "beta": 89.5, "gamma": 80.07}, "sites": [["Li", "2i", 0.4699, 0.3246, 0.1939], ["Pb", "1a", 0, 0, 0], ["Tc", "1b", 0, 0, 0.5], ["Cl", "2i", 0.0818, 0.2702, 0.218], ["Cl", "2i", 0.1422, 0.2128, 0.6439], ["Cl", "2i", 0.3457, 0.7706, 0.5236], ["Cl", "2i", 0.4261, 0.7278, 0.0691]], "relaxed_in": "r²SCAN+rVV10", "starting_structure": "a calculated one from the Alexandria database"}, "values": {"refractive_index_at_long_wavelengths": 2.02, "electronic_permittivity": 4.07, "refractive_index_at_589_nm": 2.16, "refractive_index_at_589_nm_by_polarisation": {"at 31° from b": 2.01, "at 26° from a": 2.15, "at 9° from c": 2.3}, "birefringence_at_long_wavelengths": 0.161, "birefringence_at_589_nm": 0.292, "abbe_number": null, "onset_of_direct_absorption_at_1_per_μm_eV": 2.67, "onset_above_band_gap_eV": 0.02, "onset_of_direct_absorption_at_10_per_μm_eV": 2.7, "direct_absorption_at_589_nm_per_μm": 0, "efficiency_of_an_ideal_solar_cell_0.5_μm_thick_by_direct_absorption_percent": 9.3}, "ground_state": {"method": "r²SCAN+rVV10", "program": "dft", "energy_above_hull_meV_per_atom": 65, "magnetic_order": "antiferromagnetic"}, "notes_on_the_results": {"notes": ["Every transition is moved up by 0.87 eV, which makes the least direct gap 2.67 eV, as in HSE06. The band gap in HSE06 is 2.64 eV, and without phonons nothing is absorbed between the two.", "The transition across r²SCAN+rVV10's least direct gap is weak: its Kane energy 2|p|²/m is 0.31 eV, as a mean over polarisations. No transition at that point up to 3.0 eV higher has a mean Kane energy of 1 eV. But absorption is strong just above that gap, so the transition across the least direct gap doesn't describe the edge.", "Some polarisation reaches 1 per μm at 2.67 eV, and at 2.78 eV all of them do, a spread of 0.11 eV. The first polarisation lies at 5° from c and the last at 48° from a, 90° apart.", "Up to 10 eV, the mean ε₂, smoothed by 0.1 eV, has peaks of 2.3 at 2.8 eV and 5.8 at 6.8 eV.", "The mean index rises by 0.2572 from 656 to 486 nm, for an Abbe number of 4.5, which doesn't count, since the crystal absorbs at or near those wavelengths.", "Sunlight (AM1.5G) offers 4.6 mA/cm² above the band gap of 2.64 eV, of which a film 500 nm thick on a mirror, with no reflection at its front, absorbs 4.3. With only the radiative loss of a perfect absorber with that gap, a film's efficiency would be 9.3%."]}, "run_times": {"this_property": ["HSE06 single point with band energies (24 atoms, 18 k-points, bands at 8 k-points, spin-polarised): 72 s on 32 vCPUs (Intel Xeon).", "r²SCAN+rVV10 single point with independent-particle optics (24 atoms, 72 k-points, 208 bands, k·p interpolation between the k-points, spin-polarised): 3.7 min on 16 vCPUs (Intel Xeon).", "r²SCAN+rVV10 single point with independent-particle optics (24 atoms, 72 k-points, 1 k-point for the optics, 51 empty bands, spin-polarised): 38 s on 16 vCPUs (AMD EPYC).", "Together these used 1.8 vCPU-hours."]}}